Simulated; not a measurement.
{"fragment": "CH2CHCH", "formula": "C3H4", "face": "IrAl(110)", "about": "Part of a network of reactions for the thermal atomic layer deposition of IrAl on itself. The slab was cut from the crystal at rev-vdW-DF2's lattice (a = 3.006 Å), and is 6.5 Å thick, with its lowest 50% of atoms held and Al and Ir outermost. In rev-vdW-DF2 it had the lowest surface energy, by only 1 to 3%, of 8 endings of 5 low-index faces that aren't polar, each in its smallest cell, at chemical potentials midway between those of the film's equilibria with its two neighbouring solids. In rev-vdW-DF2's tests of this slab with Cl, CO and an adatom, a finer k-mesh than the energies' moved an energy of adsorption by up to 0.04 eV (2.2%), a wider cell (where the site was the same) by 0.02 eV (1.0%), and more held layers by 0.08 eV (4.1%), where the percentages are of those energies' mean size.", "method": "Plane-wave PAW DFT. rev-vdW-DF2 made the structures and vibrations, from starts that learned potentials proposed, and r²SCAN+rVV10, optB88-vdW and RPBE are single points on those structures. optB88-vdW is close kin to rev-vdW-DF2, so their agreement shows little, and RPBE has no dispersion, so it binds large fragments too weakly. A star marks what is adsorbed. Each fragment is alone in its cell on a clean face, where a film that grows is crowded and rough. Energies are electronic, with no zero-point energy unless they say so. The slab is Al32Ir32, with its lowest 32 atoms held, in a cell of 1.02 nm² by 22.5 Å, with a dipole correction. Its k-mesh is 2×2 shifted for structures and 3×3 for energies, which are extrapolated from a Gaussian smearing of 0.2 eV. Each energy had a search for lower electronic states. rev-vdW-DF2's also tested for a magnet, and the other methods have spin only where it found one. Free molecules and solids were relaxed in rev-vdW-DF2 too, in cells and meshes of their own, and each method has one cutoff for them and the slab. Atoms count as bonded within 1.22 times the sum of their covalent radii plus 0.1 Å, and hollows of different stacking aren't told apart. Wavenumbers are with the slab held still, so by the reduced mass the stretch of a bond to one of its atoms is too low, by up to about half where that atom is much the lighter.", "search": "The learned potential PET-MAD relaxed 112 starts, which were made by docking it at random sites. It then tried 64 changes to the lowest. Another learned potential relaxed 144 more starts. DFT relaxed 3 of the proposed structures.", "known_errors": ["Against 9 binding energies of H, O and small molecules on Ru, Rh and Ir, derived from measurements, the mean absolute error was 0.33 eV (29% of the mean size) in rev-vdW-DF2, 0.49 (43%) in r²SCAN+rVV10, 0.33 (29%) in optB88-vdW and 0.29 (25%) in RPBE. In rev-vdW-DF2, all of them were too strong. RPBE's error is mostly that of NH₃ and two alkanes, which it binds too weakly or not at all. In rev-vdW-DF2, 7 differences between them of over 0.2 eV (0.61 on average) were 25% off, and 100% had the right sign. So rev-vdW-DF2 missed our pass mark (0.2 eV and 25%, with differences under 50% off and 85% right in sign). Trends between faces are barely tested. No measured case had a halogen, a precursor or a large ligand, or was on Mo or a compound.", "A random 75 early fragments were searched again, about three times as hard and from another seed. In rev-vdW-DF2 that found a state over 0.1 eV lower (3% of a mean formation energy) in 6 of them, by at most 0.8 eV. The larger ones among them had had about 50 to 65 starts on PET-MAD, where later ones have 112."], "first_starts_that_became_something_else_on_PET-MAD": {"CH2CCH* + H*": 2, "cyclo[CH2CHCH]*": 1}, "formation_energy_eV": {"reaction": "3 CH4(g) → CH2CHCH* + 4 H2(g)", "rev-vdW-DF2": 2.8, "r²SCAN+rVV10": 3.05, "optB88-vdW": 2.85, "RPBE": 3.81, "range": "1.01 eV, 32% of their mean size (0.25 eV without RPBE)", "signs": "agree"}, "in_rev-vdW-DF2": {"bonded": "C to 1 Al and 1 Ir; C to 1 Al; C to 1 Ir", "bonds_to_the_slab_Å": {"C1–Ir(s)": [2.08], "C1–Al(s)": [2.32], "C3–Al(s)": [2.5], "C5–Ir(s)": [2.17]}, "own_bonds_Å": {"C1–H2": 1.1, "C1–C3": 1.38, "C3–H4": 1.1, "C3–C5": 1.48, "C5–H6": 1.1, "C5–H7": 1.11}, "bader_charge_e": -0.64, "bader_charges_e": {"C1": -0.41, "H2": 0.01, "C3": -0.13, "H4": 0.03, "C5": -0.16, "H6": -0.01, "H7": 0.03}, "work_function_eV": {"clean": 5.22, "with_it": 4.78}, "d_band_centre_of_the_bonded_atoms_when_clean_eV": -1.69, "largest_move_of_a_slab_atom_Å": 0.13, "wavenumbers_cm-1": "97 150 189 323 397 477 565 683 747 921 957 1017 1123 1204 1294 1381 1457 2894 2952 2958 2991", "poses_and_their_eV_above_it_on_the_structures_mesh": [["C to 1 Al and 1 Ir; C to 1 Al; C to 1 Ir", 0.0], ["C to 1 Al and 1 Ir; C to 1 Ir (×2)", 0.16], ["C to 1 Al and 1 Ir (×2); C to 1 Al", 0.16]], "structure_Å": "C1 0.00 0.00 1.68; H2 -0.11 -0.96 2.21; C3 0.82 0.88 2.34; H4 1.29 0.55 3.28; C5 1.05 2.30 1.95; H6 1.99 2.68 2.39; H7 0.24 2.92 2.38; Al(s) 1.67 0.21 0.08; Ir(s) -0.97 0.29 -0.14; Ir(s) 0.75 2.72 -0.15"}, "run_times": ["a search for a fragment's poses with the learned potential PET-MAD (71 atoms): 223 s on 16 vCPUs (Intel Xeon).", "relaxations with a learned potential, and not DFT (71 atoms): 12 s on one shared H100.", "rev-vdW-DF2 relaxation of a slab, 4 runs (64 to 71 atoms): 18 to 128 s each on 16 vCPUs (AMD EPYC, Intel Xeon).", "rev-vdW-DF2 single point on a slab, with a search for lower electronic states, 3 runs (64 to 71 atoms): 18 to 808 s each on 16 vCPUs (AMD EPYC, Intel Xeon).", "r²SCAN+rVV10 single point on a slab, with a search for lower electronic states, 2 runs (64 to 71 atoms): 67 to 378 s each on 16 vCPUs (AMD EPYC, Intel Xeon).", "optB88-vdW single point on a slab, with a search for lower electronic states, 2 runs (64 to 71 atoms): 24 to 67 s each on 16 vCPUs (AMD EPYC, Intel Xeon).", "RPBE single point on a slab, with a search for lower electronic states, 2 runs (64 to 71 atoms): 18 to 74 s each on 16 vCPUs (AMD EPYC, Intel Xeon).", "rev-vdW-DF2 force constants of an adsorbate by finite differences in the DFT code, 2 runs (71 atoms): 160 to 276 s each on 16 vCPUs (AMD EPYC, Intel Xeon)."]}